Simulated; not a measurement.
{"formula": "Ti", "space_group": "Fmmm", "property": "electric field gradients and quadrupole couplings", "method": {"name": "r²SCAN", "program": "dft", "known_error": "In our tests on 74 crystals, none a known magnet or with a U, 83 quadrupole couplings lay typically 10% from the measured ones, but small ones can be far off, and in four salts with nearly degenerate d orbitals Fe's Mössbauer splittings were mostly 1.6 to 3 times too large."}, "notes": ["The gradients are for atoms at rest. Vzz is the tensor's principal value of largest size. A coupling is the size of eQVzz/h, for the isotope's tabulated quadrupole moment Q (Stone, IAEA, INDC(NDS)-0833, 2021).", "The gradients are those of the magnetic state, whose order, uneven filling of the orbitals or slight distortion can give a site a gradient or an asymmetry that the structure's symmetry forbids. Where it makes a site's atoms differ, the largest is given. An NQR line leaves out the hyperfine field of that order, which would split it.", "The remaining notes are on the crystal's structure and ground state.", "A non-collinear magnetic order, of which none was calculated, may be lower.", "r²SCAN can give a metal moments that are too large, or that the real one lacks, and can choose the wrong order."], "caution": "The crystal's structure or ground state is in some doubt; see the notes after the results.", "structure": {"cell": {"a": 3.406, "b": 4.308, "c": 4.805}, "sites": [["Ti", "4a", 0, 0, 0]], "relaxed_in": "r²SCAN", "starting_structure": "a calculated one from the Materials Project"}, "values": {"sites": {"Ti": {"Vzz_1e21_V_per_m2": -2.99, "asymmetry": 0.61, "Vzz_axis": "along c", "isotope": "49Ti", "quadrupole_coupling_size_MHz": 17.8, "highest_NQR_line_MHz": 3.67}}}, "measured": ["Measured on Ti (P63/mmc): quadrupole coupling 9.25 MHz (for Ti, for ⁴⁹Ti, at room temperature, by nuclear magnetic resonance, on a powder)."], "ground_state": {"method": "r²SCAN", "program": "dft", "energy_above_hull_meV_per_atom": 81, "magnetic_order": "antiferromagnetic"}, "notes_on_the_results": {"notes": ["The remaining notes are on the crystal's structure and ground state.", "The crystal's relaxation began in space group Im-3m with 1 atom in the primitive cell, and didn't keep that symmetry.", "The crystal lies 81 meV per atom above another structure of this formula, one from the Materials Project in space group P6/mmm.", "Against the structure on which the magnetic orders were first compared, the lowest one's relaxation strains the crystal by up to 7.8%."]}, "run_times": {"this_property": ["r²SCAN single point with electric field gradients, 2 runs (2 atoms, spin-polarised): 13 s (11,700 k-points) and 41 s (28,314 k-points) on 16 vCPUs."]}}